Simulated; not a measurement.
{"formula": "BaSn3O4", "space_group": "P-62c", "property": "surface energy and band edges", "of": {"face": "(1 1 -2 0)", "terminations": ["half a plane of Sn, with Sn at 0.15 Å, half a plane of O at 0.48 Å, O at 1.06 Å, half a plane of Sn at 1.87 Å and BaO at 1.96 Å beneath it as cut", "half a plane of Sn, with half a plane of O at 1.39 Å, half a plane of Sn at 1.87 Å and BaO at 3.77 Å beneath it as cut"]}, "method": {"name": "r²SCAN on a slab, with HSE06 for the band edges that are marked so", "program": "dft", "known_error": "In our tests on ten faces, ionisation energies were on average 0.4 eV off in HSE06 and 0.8 in r²SCAN, and up to 1.1 and 1.7 too low (MgO), and seven faces' affinities 0.3 and 0.4 eV off on average, and up to 0.9 and 1.2; the surface energy is untested."}, "notes": ["The band edges are the crystal's own, and leave out the face's states in the gap, which either side may hold.", "The cut isn't flat, but goes round some atoms.", "The cut breaks 4.9 Ba–O (2.84 Å) and 2.5 Sn–O (2.14 Å) bonds per nm², for the two new faces together.", "The slab's two sides differ, so its energy and stress are their means, and any pair of numbers is in the order of the terminations.", "The slab is bare and stoichiometric. A learned potential (PET-OMat) chose its cut and starting positions, from which r²SCAN relaxed it, with its middle held. A reconstruction may have been missed.", "The values leave out spin–orbit coupling.", "The remaining notes are on the crystal's structure and ground state.", "The gap in r²SCAN is typically 20 to 30% too narrow, by our tests."], "structure": {"cell": {"a": 7.706, "c": 6.069}, "sites": [["Ba", "2c", "1/3", "2/3", 0.25], ["Sn", "6h", 0.3464, 0.162, 0.25], ["O", "2d", "2/3", "1/3", 0.25], ["O", "6g", 0.3832, 0, 0]], "relaxed_in": "r²SCAN", "starting_structure": "a calculated one, made by putting other elements into a structure from the Materials Project or the Crystallography Open Database and relaxing it with the learned potential PET-OMat", "slab": {"atoms": 80, "thickness_A": 19.3, "surface_cell": {"a": 6.07, "b": 13.35, "gamma": 90.0}}}, "values": {"mean_surface_energy_J_per_m2": 0.46, "ionisation_energy_eV": [5.18, 4.24], "electron_affinity_eV": [3.01, 2.06], "ionisation_energy_hse06_eV": [5.42, 4.43], "electron_affinity_hse06_eV": [2.85, 1.86], "empty_surface_states_below_conduction_bottom_eV": 0.34, "mean_tensile_surface_stress_averaged_over_directions_N_per_m": 0.2, "outer_atoms_move_out_from_slab_middle_A": [{"Sn": -0.68}, {"Sn": -0.11}]}, "ground_state": {"method": "r²SCAN", "program": "dft", "energy_above_hull_meV_per_atom": 33, "magnetic_order": "none"}, "notes_on_the_results": {"notes": ["Another cut of this face gives 0.45 J/m², as the mean of its two sides."]}, "run_times": {"this_property": ["The learned potential PET-OMat, first guess at the structure, which DFT may not use (16 atoms): 9 s on 4 vCPUs (Intel Xeon).", "The learned potential PET-OMat, screening and relaxations of candidate slabs, 3 runs (at most 128 atoms): from 1.7 min (1 face) to 4.4 min (12 faces) on 16 vCPUs, summing to 8.8 min.", "r²SCAN single point, 13 runs: from 12 s (16 atoms, 56 k-points) to 9.4 min (80 atoms, 4 k-points, cell with vacuum) on 4 vCPUs, summing to 32 min.", "r²SCAN single point, 8 runs (cell with vacuum): from 27 s (48 atoms, 8 k-points) to 1.7 min (112 atoms, 4 k-points) on 16 vCPUs (AMD EPYC), summing to 7.5 min.", "r²SCAN relaxation in a fixed cell, 3 runs (cell with vacuum): from 87 s (48 atoms, 9 k-points, 6 steps) to 6.8 min (80 atoms, 3 k-points, 8 steps) on 4 vCPUs (Intel Xeon), summing to 10 min.", "r²SCAN relaxation in a fixed cell, 6 runs (cell with vacuum): from 41 s (48 atoms, 6 k-points, 8 steps) to 2.9 min (112 atoms, 3 k-points, 6 steps) on 16 vCPUs (AMD EPYC), summing to 9.8 min.", "r²SCAN relaxation in a fixed cell (80 atoms, 3 k-points, cell with vacuum, 7 steps): 6 s on one H100 GPU.", "r²SCAN single point with band energies, 2 runs: 5 s (16 atoms, 36 k-points, bands at 1 k-point) and 4.5 min (48 atoms, 12 k-points, bands at 16 k-points, cell with vacuum) on 4 vCPUs.", "r²SCAN single point with band energies, 2 runs (112 atoms, 4 k-points, bands at 10 k-points, cell with vacuum): 3.3 to 3.6 min each on 16 vCPUs (AMD EPYC).", "HSE06 single point (16 atoms, 36 k-points): 22 s on 16 vCPUs (AMD EPYC).", "HSE06 single point (32 atoms, 4 k-points, cell with vacuum): 9.5 min on 16 vCPUs (AMD EPYC).", "r²SCAN single point with band energies, 2 runs (80 atoms, 8 k-points, bands at 14 k-points, cell with vacuum): 1.7 to 2.6 min each on 16 vCPUs (AMD EPYC).", "r²SCAN single point, 2 runs (48 atoms, 2 k-points, cell with vacuum): 30 to 36 s each on 4 vCPUs (AMD EPYC).", "HSE06 single point, 4 runs (2 k-points, cell with vacuum): from 39 s (48 atoms) to 2.6 min (80 atoms) on 16 vCPUs (AMD EPYC), summing to 6.2 min.", "Together these used 17 vCPU-hours and 6 s of an H100.", "These runs were for 5 cuts of its faces together."]}}